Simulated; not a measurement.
{"formula": "CaPd3P2", "space_group": "C2/m", "property": "optical response and colour of a metal", "method": {"name": "r²SCAN", "program": "dft", "known_error": "In our tests on 21 metals, its reflectance near 633 nm missed the measured one by 4 percentage points in the median, but by 19 to 28 in copper, TiN and AuAl₂, and in an earlier test by 38 in VN."}, "notes": ["The spectrum is that of independent particles, without local fields or spin–orbit coupling. The free electrons' damping isn't calculated, but taken as 0.1 eV. The transitions between bands are smeared by 0.1 eV, and their lifetimes, which would smooth peaks and dips, are left out.", "A reflectance is a flat surface's at normal incidence, and the colour is that of its mirror reflection in daylight. They and ε are means over polarisations. The film is free-standing and has that mean ε, and the sunlight is AM1.5G. The sphere is far smaller than the wavelength, and a value for a range is a mean over photon energy.", "The lowest plasmon is taken as the first energy at which ε₁ rises through zero with an ε₂ under 2, or under 5 if that zero is sharp. The strongest peak of energy loss can lie far higher. Over 8 eV ε₁ often grazes zero, so the plasmon can be many eV wide, and another zero could have counted. Its energy hasn't been tested against measurement."], "values": {"unscreened_plasma_energy_of_free_electrons_eV": 3.46, "least_unscreened_plasma_energy_over_polarisations_eV": 3.13, "polarisation_of_plasmon_and_onset": "in the direction in which the crystal conducts best", "lowest_plasmon_eV": 16.61, "interband_onset_eV": null, "reflectance_percent": {"450 nm": 37, "550 nm": 45, "633 nm": 58, "650 nm": 59}, "permittivity_at_633_nm": {"ε1": -6.2, "ε2": 9.9}, "interband_ε2": {"0.5 eV": 67, "0.75 eV": 45, "1 eV": 38, "1.25 eV": 30, "1.5 eV": 19, "2 eV": 9.2, "3 eV": 7.9, "5 eV": 5.9}, "plasmonic_quality_−ε1/ε2_at_633_nm": 0.63, "colour_CIELAB": {"L*": 74, "a*": 7, "b*": 12, "C*": 14}, "sunlight_absorbed_by_an_opaque_piece_percent": 42, "daylight_through_a_10_nm_film_percent": 46, "width_of_hyperbolic_range_eV": 0.0, "absorption_of_a_small_sphere_in_water_um2_per_um3": {"400 to 700 nm": 26, "700 to 1350 nm": 5.9}, "mean_interband_ε2_from_800_to_2500_nm": 38}, "structure": {"cell": {"a": 15.007, "b": 4.021, "c": 7.292, "beta": 115.08}, "sites": [["Ca", "4i", 0.1573, 0, 0.0678], ["Pd", "4i", 0.0461, 0, 0.3531], ["Pd", "4i", 0.3162, 0, 0.5879], ["Pd", "4i", 0.4009, 0, 0.3059], ["P", "4i", 0.1863, 0, 0.6879], ["P", "4i", 0.4836, 0, 0.8413]], "relaxed_in": "r²SCAN", "starting_structure": "a guess, made by putting other elements into a known structure and scaling its cell"}, "ground_state": {"method": "r²SCAN", "program": "dft", "energy_above_hull_meV_per_atom": 31, "magnetic_order": "none"}, "notes_on_the_results": {"notes": ["The free electrons' plasma energy is 3.46 eV (3.8 along b, 3.4 along a and 3.1 perpendicular to the ab plane). The plasmon is given for light polarised in the direction in which the crystal conducts best. That polarisation's ε₁ first rises through zero at 2.56 eV, but with an ε₂ of 6.8 that is too damped to count as a plasmon. The lowest zero that is sharp, or has little loss, is the plasmon at 16.61 eV.", "For light polarised in the direction in which the crystal conducts best, the ε₂ of the transitions between bands is already over 1 at 0.3 eV, the lowest energy that is looked at, so no onset is given. A clear window, in which it stays under 1 just above the plasmon, is looked for only where the plasmon lies under 5 eV.", "At 633 nm, by axis, ε is −11 + 11i at 31° from c, −6.9 + 9.6i along b and −1.1 + 9.3i at 56° from a. Depending on the polarisation, the reflectance runs from 44 to 68%, a contrast of 25 points by the unrounded values.", "The absorption of a small sphere of it in water has no strong, clear peak between 0.5 and 5 eV, but rises to 54 μm² per μm³ by 5 eV. The sphere's plasmon needs ε₁ near −3.5 and a small ε₂.", "From 2.08 eV to 3.04 eV, ε₁ is negative for one polarisation and positive for another, and that is the widest of several such stretches. But to count as hyperbolic it has to be larger in size than ε₂ in both, and no such range is 0.05 eV wide. Within that stretch it comes nearest at 2.41 eV, where ε is −2.6 + 7.7i at 28° from a and 2.8 + 8.2i at 53° from c.", "The remaining notes are on the crystal's structure and ground state.", "Another structure of this formula, one from Alexandria in space group C2/m too but with its atoms arranged differently, lies 19 meV per atom below the crystal."]}, "run_times": {"this_property": ["r²SCAN single point with independent-particle optics (12 atoms, 324 k-points, 162-point k-mesh for the optics, 176 bands, k·p interpolation between the k-points): 2.2 min on 16 vCPUs (Intel Xeon)."]}}